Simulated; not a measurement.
{"formula": "Ag2CdSiSeS3", "space_group": "Cm", "property": "quasiparticle band gap", "method": {"name": "G₀W₀ from r²SCAN with the DFT code's correction for the incomplete basis, without phonons or spin–orbit coupling, but for the values that name the coupling", "program": "The DFT code, with the basis correction from", "known_error": "In our tests on 29 compounds of Ag, G₀W₀ from r²SCAN with the basis correction and the self-energy's diagonal alone missed 16 measured band gaps by 0.2 eV on average (by 7% in the median) and by 0.4 at worst, and was too wide in 4 and too narrow in 12. It lay from 0.27 eV below to 0.70 eV above the 13 measured optical gaps, which excitons can lower, and differed from them by 9% in the median. Spin–orbit coupling was included in those tests."}, "notes": ["For the gap with spin–orbit coupling, each band edge is moved as the coupling moves it in r²SCAN.", "Excitons absorb light below this gap: by some tens of meV in a covalent semiconductor, by up to several tenths of an eV in an oxide, and by 1 to 4 eV where molecular ions or separate groups, such as NO₂⁻ or VO₄³⁻, hold them.", "Coordinates of k are in the reciprocal axes of the conventional cell."], "caution": "Some of these results are doubtful; see the notes after them.", "values": {"band_gap_eV": 2.14, "gap_type": "indirect", "valence_top_at": "zone-boundary point k = (0, 1, 0)", "conduction_bottom_at": "Γ", "least_direct_gap_eV": 2.27, "least_direct_gap_at": "Γ", "numerical_error_eV": 0.25, "quasiparticle_weight_at_valence_top": 0.77, "quasiparticle_weight_at_conduction_bottom": 0.8, "gap_between_the_same_states_in_r²SCAN_eV": 1.23, "gap_between_the_same_states_with_bare_exchange_eV": 8.0, "band_gap_with_spin_orbit_eV": 2.11, "valence_top_with_spin_orbit_at": "near k = (0.91, 0, −0.25)", "least_direct_gap_with_spin_orbit_eV": 2.27}, "structure": {"cell": {"a": 8.005, "b": 7.876, "c": 7.055, "beta": 124.02}, "sites": [["Ag", "4b", 0, 0.2284, 0], ["Cd", "2a", 0.4811, 0, 0.4862], ["Si", "2a", 0.9773, 0, 0.4823], ["Se", "2a", 0.321, 0, 0.7285], ["S", "2a", 0.8676, 0, 0.6972], ["S", "4b", 0.3756, 0.2827, 0.2621]], "relaxed_in": "r²SCAN", "starting_structure": "a calculated one from the Open Quantum Materials Database"}, "ground_state": {"method": "r²SCAN", "program": "dft", "energy_above_hull_meV_per_atom": 25, "band_gap_eV": 1.22, "magnetic_order": "none"}, "notes_on_the_results": {"notes": ["In r²SCAN the valence-band top is at a point near k = (0.91, 0, −0.25), where G₀W₀'s band is too near its own top to tell which is higher.", "On 72 k-points, with the screening and the empty bands cut off at 100 eV, G₀W₀'s gap is an unconverged 1.85 eV between the final edge states. Extrapolating the mesh, from 32 and 72 points, changes that by +0.01 eV. The DFT code's own correction for the incomplete basis, taken from two further runs on that finer mesh, one without it and one with it and with the program's own choice of bands and screening cutoff, changes it by +0.28 eV. The numerical error is about ±0.25 eV, mostly from the basis. The basis's share of that error isn't measured for this crystal, but is taken as 40% of the correction, and at least 0.25 eV.", "The compact d levels of Ag converge very slowly with the basis in GW, so where they form a band edge, the gap rests on the DFT code's correction for that basis, and may be off by a few tenths of an eV.", "Spin–orbit coupling changes r²SCAN's gap by under 0.02 eV.", "As is usual, this G₀W₀ takes only the self-energy's diagonal, and linearises the quasiparticle equation. The weights Z are from the runs without the basis correction.", "The DFT code gives the quasiparticle levels and their correction for the basis, and our own scripts extrapolate them in k-points and interpolate them onto a denser mesh of k-points."]}, "run_times": {"this_property": ["G₀W₀@r²SCAN quasiparticle energies with their ground state (8 atoms, 32 k-points, 467 bands, 100 eV screening cutoff): 59 s on 4 vCPUs (Intel Xeon).", "G₀W₀@r²SCAN quasiparticle energies with their ground state (8 atoms, 72 k-points, 467 bands, 100 eV screening cutoff): 37 s on 16 vCPUs (AMD EPYC).", "r²SCAN single point with band energies, 2 runs (8 atoms, 60 k-points): 11 s (bands at 2 k-points) and 15 s (bands at 29 k-points) on 4 vCPUs (Intel Xeon).", "G₀W₀@r²SCAN quasiparticle energies without the basis correction, with their ground state (8 atoms, 72 k-points, 467 bands, 100 eV screening cutoff): 1.7 min on 4 vCPUs (Intel Xeon).", "G₀W₀@r²SCAN quasiparticle energies with the basis correction, with their ground state (8 atoms, 72 k-points, 289 bands, 100 eV screening cutoff): 89 s on 4 vCPUs (Intel Xeon).", "r²SCAN+SOC single point with band energies (8 atoms, 60 k-points, with a search for the band edges over many further k-points): 27 s on 16 vCPUs (Intel Xeon).", "Together these used 35 vCPU-minutes."]}}